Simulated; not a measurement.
{"formula": "C5H4NBr3", "space_group": "C2/m", "property": "band gap", "method": {"name": "HSE06, without phonons or spin–orbit coupling, but for the values that name the coupling", "program": "dft", "known_error": ""}, "notes": ["HSE06's band edges were sought on its k-mesh, at points where the ground state's bands lie at or near their edges, and where its own levels pointed to a narrower gap. So a place that symmetry doesn't fix is usually taken from those bands, and is only rough.", "Coordinates of k are in the reciprocal axes of the conventional cell."], "structure": {"cell": {"a": 11.557, "b": 6.755, "c": 10.412, "beta": 93.87}, "sites": [["C", "4i", 0.0902, 0, 0.258], ["C", "4i", 0.1416, 0, 0.1419], ["C", "4i", 0.1587, 0, 0.3721], ["C", "4i", 0.2621, 0, 0.1434], ["C", "4i", 0.3285, 0, 0.2585], ["H", "4i", 0.0905, 0, 0.051], ["H", "4i", 0.1255, 0, 0.4667], ["H", "4i", 0.3213, 0, 0.4576], ["H", "4i", 0.4227, 0, 0.2678], ["N", "4i", 0.2737, 0, 0.3679], ["Br", "4i", 0.0722, 0, 0.7352], ["Br", "4i", 0.3335, 0, 0.9863], ["Br", "4i", 0.3606, 0, 0.6612]], "relaxed_in": "r²SCAN+rVV10", "starting_structure": "a measured one from the Crystallography Open Database"}, "values": {"band_gap_eV": 3.21, "gap_type": "indirect", "valence_top_at": "Γ", "conduction_bottom_at": "near k = (0.27, 0.4, −0.38)", "least_direct_gap_eV": 3.3, "least_direct_gap_at": "Γ", "band_gap_with_spin_orbit_eV": 3.18}, "ground_state": {"method": "r²SCAN+rVV10", "program": "dft", "energy_above_hull_meV_per_atom": 248, "band_gap_eV": 2.44, "magnetic_order": "none"}, "notes_on_the_results": {"notes": ["The gap with spin–orbit coupling is HSE06's, less the 0.03 eV that the coupling takes from the gap in r²SCAN on this structure."]}, "run_times": {"this_property": ["HSE06 single point with band energies (26 atoms, 24 k-points, bands at 3 k-points): 17 s on 16 vCPUs (AMD EPYC).", "r²SCAN single point (26 atoms, 24 k-points): 8 s on 4 vCPUs (AMD EPYC).", "r²SCAN single point (26 atoms, 96 k-points): 9 s on 16 vCPUs (Intel Xeon).", "r²SCAN single point with band energies, 2 runs (26 atoms, 24 k-points): 5 s (bands at 27 k-points) and 8 s (bands at 43 k-points) on 16 vCPUs (AMD EPYC).", "r²SCAN+SOC single point with band energies (26 atoms, 24 k-points, with a search for the band edges over many further k-points): 19 s on 16 vCPUs (AMD EPYC).", "Together these used 16 vCPU-minutes.", "Of these, the runs added for a study of the band edges with spin–orbit coupling (methods run: r²SCAN, r²SCAN+SOC) used 11 vCPU-minutes.", "A calculation may also rest on runs that weren't added for it."]}}